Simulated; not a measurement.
{"formula": "La2Cu4Ge3Si", "space_group": "P-4m2", "property": "orbital make-up of the electronic states", "method": {"name": "r²SCAN, with Löwdin's projections of the states", "program": "our DFT code", "known_error": "In our tests on 61 crystals, our DFT code and VASP agreed within 0.05 eV on a centre and 1 point on a share nine times in ten, but another choice of orbitals often changes a share by 10 to 60% of itself, and typically moves a centre by 0.1 eV, or by 0.3 for an early metal's d and 0.7 for a metal's p."}, "notes": ["Our DFT code projects the states on free atoms' orbitals, made orthogonal by Löwdin's method, and our own script averages over energy, so counts and shares are approximate.", "A shell's centre is the mean energy of the middle 80% of its filled states, over all its element's atoms, and its marks are the means around their 10% and 90% points. Its count includes its share of the bonds, so a formally empty shell has one too.", "Energies are from the Fermi level, and states are counted down to −12 eV, or −17 for La 5d, Ge 4s, Ge 4p and Si 3p. A shell may have gaps between its marks, so its centre is a mean and needn't be a level. Weight in a distant band can pull a mark far out, and the centre too.", "Densities of states are of both spins, and are converged to about 5%, except beside narrow peaks and in dips. Those at the Fermi level are averaged over about 0.1 eV, so beside a steep edge they take in its tail.", "The rest of the states lies in shells that aren't named, such as most elements' outer s, or in no orbital, as between the atoms. Most metals' empty p shells aren't projected on, so their neighbours' counts and shares take in part of that weight.", "The d shell of La is wide enough to take in part of the neighbours' states, so its weight in the filled states and at the Fermi level can be too high.", "The f shell of La is empty in the free atom, so its count is mixed in from other states, and its weight in the filled states and at the Fermi level depends much on the projection."], "structure": {"cell": {"a": 4.231, "c": 9.959}, "sites": [["La", "2g", 0, 0.5, 0.2499], ["Cu", "1a", 0, 0, 0], ["Cu", "1b", 0.5, 0.5, 0], ["Cu", "2g", 0, 0.5, 0.6223], ["Ge", "1c", 0.5, 0.5, 0.5], ["Ge", "2g", 0, 0.5, 0.8703], ["Si", "1d", 0, 0, 0.5]], "relaxed_in": "r²SCAN", "starting_structure": "a calculated one from the Alexandria database"}, "values": {"filled_shells": {"La 5d": {"electrons_per_atom": 2.3, "centre_eV": -2.72, "lower_mark_eV": -8.2, "upper_mark_eV": -0.4}, "La 4f": {"electrons_per_atom": 0.2, "centre_eV": -1.88, "lower_mark_eV": -5.4, "upper_mark_eV": -0.2}, "Cu 3d": {"electrons_per_atom": 9.7, "centre_eV": -3.47, "lower_mark_eV": -4.4, "upper_mark_eV": -2.3}, "Ge 4s": {"electrons_per_atom": 1.4, "centre_eV": -8.68, "lower_mark_eV": -10.3, "upper_mark_eV": -3.2}, "Ge 4p": {"electrons_per_atom": 3.2, "centre_eV": -2.96, "lower_mark_eV": -6.0, "upper_mark_eV": -0.7}, "Si 3p": {"electrons_per_atom": 2.9, "centre_eV": -3.31, "lower_mark_eV": -7.5, "upper_mark_eV": -0.8}}, "states_at_the_fermi_level_per_eV_per_atom": 0.35, "mean_states_per_eV_per_atom_in_ranges_from_the_fermi_level": {"−1.5 to 0 eV": 0.51, "−0.3 to 0 eV": 0.4, "0 to 0.3 eV": 0.3, "0 to 1.5 eV": 0.26}, "shares_at_the_fermi_level_percent": {"Ge 4p": 34, "La 5d": 25, "Cu 3d": 16, "Si 3p": 9, "La 4f": 5, "Ge 4s": 3, "the rest": 8}, "states_at_the_fermi_level_per_eV_per_atom_of_its_element": {"La 5d": 0.43, "La 4f": 0.088, "Cu 3d": 0.14, "Ge 4s": 0.033, "Ge 4p": 0.39, "Si 3p": 0.3}}, "ground_state": {"method": "r²SCAN", "program": "our DFT code", "energy_above_hull_meV_per_atom": 45, "magnetic_order": "none"}, "notes_on_the_results": {"notes": ["Within 1.5 eV of the Fermi level the density of states, per eV and atom and averaged over about 0.1 eV, is highest (0.67) at −1.30 eV. Within 1.5 eV of the Fermi level it is lowest (0.21) at +0.55 eV."]}, "run_times": {"this_property": ["Our DFT code, r²SCAN single point with density of states (10 atoms, 324 k-points, 1,792-point k-mesh for the density of states): 33 s on 16 vCPUs (AMD EPYC)."]}}